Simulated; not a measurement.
{"formula": "Ca2Pd2Au", "space_group": "Immm", "property": "optical response and colour of a metal", "method": {"name": "r²SCAN", "program": "dft", "known_error": "In our tests on 21 metals, its reflectance near 633 nm missed the measured one by 4 percentage points in the median, but by 19 to 28 in copper, TiN and AuAl₂, and in an earlier test by 38 in VN."}, "notes": ["The spectrum is that of independent particles, without local fields or spin–orbit coupling. The free electrons' damping isn't calculated, but taken as 0.1 eV. The transitions between bands are smeared by 0.1 eV, and their lifetimes, which would smooth peaks and dips, are left out.", "A reflectance is a flat surface's at normal incidence, and the colour is that of its mirror reflection in daylight. They and ε are means over polarisations. The film is free-standing and has that mean ε, and the sunlight is AM1.5G. The sphere is far smaller than the wavelength, and a value for a range is a mean over photon energy.", "r²SCAN puts the filled d bands of Au too high, so any transitions from them begin too low, in a true metal by some tenths of an eV.", "The lowest plasmon is taken as the first energy at which ε₁ rises through zero with an ε₂ under 2, or under 5 if that zero is sharp. The strongest peak of energy loss can lie far higher."], "structure": {"cell": {"a": 4.546, "b": 5.673, "c": 8.355}, "sites": [["Ca", "4i", 0, 0, 0.2984], ["Pd", "4g", 0, 0.2659, 0], ["Au", "2b", 0, 0.5, 0.5]], "relaxed_in": "r²SCAN", "starting_structure": "a guess, made by putting other elements into another crystal's structure, and relaxing or resizing it with learned potentials"}, "values": {"unscreened_plasma_energy_of_free_electrons_eV": 4.68, "least_unscreened_plasma_energy_over_polarisations_eV": 3.99, "polarisation_of_plasmon_and_onset": "along a", "lowest_plasmon_eV": 7.69, "interband_onset_eV": null, "reflectance_percent": {"450 nm": 43, "550 nm": 48, "633 nm": 52, "650 nm": 53}, "permittivity_at_633_nm": {"ε1": -3.9, "ε2": 11}, "interband_ε2": {"0.5 eV": 26, "0.75 eV": 22, "1 eV": 24, "1.25 eV": 20, "1.5 eV": 13, "2 eV": 10, "3 eV": 8.0, "5 eV": 5.7}, "plasmonic_quality_−ε1/ε2_at_633_nm": 0.36, "colour_CIELAB": {"L*": 75, "a*": 2, "b*": 5, "C*": 5}, "sunlight_absorbed_by_an_opaque_piece_percent": 45, "daylight_through_a_10_nm_film_percent": 40, "width_of_hyperbolic_range_eV": 0.0, "absorption_of_a_small_sphere_in_water_um2_per_um3": {"400 to 700 nm": 22, "700 to 1350 nm": 8.5}, "mean_interband_ε2_from_800_to_2500_nm": 21}, "ground_state": {"method": "r²SCAN", "program": "dft", "energy_above_hull_meV_per_atom": 7, "magnetic_order": "none"}, "notes_on_the_results": {"notes": ["The free electrons' plasma energy is 4.68 eV (5.3 along a, 4.6 along b and 4.0 along c). The plasmon is given for light polarised along a, where the crystal conducts best. With the transitions between bands, the lowest plasmon lies at 7.69 eV, where that polarisation's ε₁ rises through zero and ε₂, with the free electrons' part, is 1.8. By axis, the lowest plasmons are: 7.69 eV along a, 7.76 eV (a zero at 0.87 eV is too damped) along b and none under 8 eV (a zero at 1.39 eV is too damped) along c.", "Up to 8 eV, the mean ε₂ of the transitions between bands has a local peak of 26 at 1.1 eV. For light polarised along a, the ε₂ of the transitions between bands is already over 1 at 0.3 eV, the lowest energy that is looked at, so no onset is given. A clear window, in which it stays under 1 just above the plasmon, is looked for only where the plasmon lies under 5 eV.", "At 633 nm, by axis, ε is −12 + 9.8i along a, −3.7 + 16i along b and 3.5 + 7.1i along c. Depending on the polarisation, it reflects 72% along a, 55% along b and 30% along c, a contrast of 42 points.", "The absorption of a small sphere of it in water has no strong, clear peak between 0.5 and 5 eV, but rises to 89 μm² per μm³ by 5 eV. The sphere's plasmon needs ε₁ near −3.5 and a small ε₂.", "From 1.40 eV to 5.05 eV, ε₁ is negative for one polarisation and positive for another, and that is the widest of several such stretches. But to count as hyperbolic it has to be larger in size than ε₂ in both, and no such range is 0.05 eV wide. Within that stretch it comes nearest at 2.30 eV, where ε is −5.3 + 7.8i along a, −6.0 + 15i along b and 4.2 + 6.1i along c."]}, "run_times": {"this_property": ["r²SCAN single point with independent-particle optics (5 atoms, 576 k-points, 52 empty bands, k·p interpolation between the k-points): 9.4 min on 4 vCPUs (AMD EPYC)."]}}